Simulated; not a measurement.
{"formula": "MgSiP2", "space_group": "I-42d", "property": "shifts of the vibrations at Γ with pressure", "method": {"name": "harmonic modes at Γ, from force constants by perturbation theory in r²SCAN, in cells with 2% less and more volume, with the shape and atoms relaxed", "program": "The DFT code, with our own scripts for the modes and their slopes", "known_error": "In our tests on 14 insulators without moments, half of 62 measured slopes, all under 10 cm⁻¹ per GPa, were met within 0.4, and nine in ten within 1.1."}, "notes": ["A Grüneisen parameter is −d ln ν/d ln V, and a slope is that times the frequency over the bulk modulus, both at zero pressure and 0 K.", "In our tests, two codes' Grüneisen parameters differed by up to 0.15 for lines above 170 cm⁻¹, and mostly by up to 0.4 for those from 90 to 150, and none under 90 was compared. For a line near 90 cm⁻¹ that pressure softens fast, they were −5.9 and −4.4.", "Polar modes are taken at their transverse frequencies.", "The remaining notes are on the crystal's structure and ground state.", "The gap in r²SCAN is typically 20 to 30% too narrow, by our tests."], "structure": {"cell": {"a": 5.721, "c": 10.195}, "sites": [["Mg", "4a", 0, 0, 0], ["Si", "4b", 0, 0, 0.5], ["P", "8d", 0.2927, 0.25, 0.125]], "relaxed_in": "r²SCAN", "starting_structure": "a calculated one from the Open Quantum Materials Database"}, "values": {"highest_mode_slope_cm-1_per_GPa": 7.8, "highest_mode_gruneisen_parameter": 1.27, "least_gruneisen_parameter_of_modes_from_50_cm-1": -1.2, "modes": [{"frequency_cm-1": 133, "symmetry": "E", "allowed_in": "Raman and infrared", "gruneisen_parameter": -1.2, "slope_cm-1_per_GPa": -2.1, "kinetic_energy_and_motion": "P 55%, Mg 38%"}, {"frequency_cm-1": 170, "symmetry": "B2", "allowed_in": "Raman and infrared", "gruneisen_parameter": -0.28, "slope_cm-1_per_GPa": -0.6, "kinetic_energy_and_motion": "Mg 46%, P 28%, Si 27%"}, {"frequency_cm-1": 208, "symmetry": "E", "allowed_in": "Raman and infrared", "gruneisen_parameter": -0.13, "slope_cm-1_per_GPa": -0.3, "kinetic_energy_and_motion": "P 46%, Si 36%, Mg 18%"}, {"frequency_cm-1": 319, "symmetry": "E", "allowed_in": "Raman and infrared", "gruneisen_parameter": 1.35, "slope_cm-1_per_GPa": 5.5, "kinetic_energy_and_motion": "Mg 62%, Si 21%, P 17%"}, {"frequency_cm-1": 325, "symmetry": "A1", "allowed_in": "Raman", "gruneisen_parameter": 1.18, "slope_cm-1_per_GPa": 4.9, "kinetic_energy_and_motion": "P 100%"}, {"frequency_cm-1": 334, "symmetry": "B2", "allowed_in": "Raman and infrared", "gruneisen_parameter": 1.02, "slope_cm-1_per_GPa": 4.4, "kinetic_energy_and_motion": "P 62%, Mg 33%"}, {"frequency_cm-1": 336, "symmetry": "E", "allowed_in": "Raman and infrared", "gruneisen_parameter": 1.69, "slope_cm-1_per_GPa": 7.3, "kinetic_energy_and_motion": "Mg 58%, P 41%"}, {"frequency_cm-1": 458, "symmetry": "E", "allowed_in": "Raman and infrared", "gruneisen_parameter": 1.43, "slope_cm-1_per_GPa": 8.4, "kinetic_energy_and_motion": "Si 57%, P 42%; stretches Si–P"}, {"frequency_cm-1": 471, "symmetry": "B2", "allowed_in": "Raman and infrared", "gruneisen_parameter": 1.34, "slope_cm-1_per_GPa": 8.1, "kinetic_energy_and_motion": "P 56%, Si 44%; stretches Si–P"}, {"frequency_cm-1": 481, "symmetry": "E", "allowed_in": "Raman and infrared", "gruneisen_parameter": 1.27, "slope_cm-1_per_GPa": 7.8, "kinetic_energy_and_motion": "Si 55%, P 44%; stretches Si–P"}], "other_modes_as_cm-1_and_gruneisen_parameter": [[178, -0.16], [278, 0.74], [364, 0.73], [379, 1.21], [445, 1.23]], "bulk_modulus_GPa": 78, "percent_change_of_axes_for_1_percent_of_volume": {"a": 0.24, "c": 0.53}}, "ground_state": {"method": "r²SCAN", "program": "dft", "energy_above_hull_meV_per_atom": 0, "magnetic_order": "none"}, "notes_on_the_results": {"notes": ["A separate calculation of its harmonic spectrum, by frozen waves, found no imaginary mode at its own wavevectors."]}, "run_times": {"this_property": ["r²SCAN relaxation in a fixed cell, 7 runs (8 atoms, 245 k-points): from 7 s (1 step) to 45 s (3 steps) on 4 vCPUs, summing to 3.1 min.", "r²SCAN DFPT Γ-point phonons with their ground state, 3 runs (8 atoms, 5×5×5 k-mesh): 26 to 64 s each on 16 vCPUs (AMD EPYC), summing to 1.9 min.", "Together these used 43 vCPU-minutes."]}}